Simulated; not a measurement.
{"title": "The residual resistivity of Co (hcp) with O between the sites, 6.2 for each 100 of all its sites", "composition, at.%": {"Co": 94.1, "O": 5.9}, "the perfect crystal": "Co (hcp), P6_3/mmc (194)", "series": ["The residual resistivity of Co (hcp) with O between the sites", "The residual resistivity of Co (hcp) with defects, about 6 for each 100 of all the crystal's sites", "The residual resistivity of conductors with O between the sites, about 6 for each 100 of all the crystal's sites"], "method": "The Kubo–Greenwood formula, summed by our own script on the levels and velocities of plane-wave PAW DFT in VASP 6.6.1, in PBEsol, r²SCAN and LDA, all on structures that PBEsol relaxed at 520 eV on 2×2×2 k-points. Each method has one self-consistent run on each cell, on 8 other inequivalent k-points, at 400 eV, with a Gaussian smearing of 0.1 eV and the PBE PAW datasets O and Co. The moments are collinear and began parallel, but were free to turn over, and no other magnetic order was tried. Each spin's resistivity is fitted alone, and the two are combined in parallel, as if no spin flipped. PBEsol comes first, since r²SCAN tends to overestimate metals' moments. A periodic cell conducts perfectly by itself, so each one's conductivity, as a mean over directions, was summed with an added scattering rate η of 0.1 to 0.5 eV (a Lorentzian's half width), and fitted to 1/(ρ + aη) + cη. The result is the cells' mean ρ, and the extrapolation is our own. The atoms are at rest, so it leaves out phonons, as well as grain boundaries, surfaces, spin–orbit coupling and localisation beyond the cell.", "structures found by": "Three supercells of different shapes each had 192 Co sites. In each, 12 O atoms were put at random, but at least 2.45 Å apart, on images of one place. That place is the lowest that the learned potential PET-MAD found for a lone one, by relaxing it from 4 holes and points between neighbours. Each cell was shaken and relaxed on PET-MAD, and PBEsol then relaxed its atoms and its cell. The disorder is frozen in, and wasn't annealed. We didn't calculate whether the crystal would hold so much, or would hold it in this form, so a real film may instead have other defects, clusters or a second phase.", "our tests": "We compared about 680 of our results with about 3 defects for each 100 sites, in PBEsol, with the dilute limit by another method and program, which they needn't match exactly. In hosts with ample carriers, about 530 defects with no spin gave a median of 0.99 times that limit, with four fifths between 0.78 and 1.22 times, and all between 0.3 and 2.5. Another 70 weak scatterers, whose limit is under 5 µΩ·cm, gave 0.8 to 2.3 times, and 34 that were run with spin 0.2 to 1.9. In semimetals and other hosts with few carriers, 46 gave 0.1 to 3.3 times. That leaves out the cases that we call unresolved and ten whose guests lay in another place, and no larger amount was compared. The functionals share these errors, so their spread is no bound on them.", "lab check": "This method narrowly passed its lab check on crystals. r²SCAN (or PBEsol, for three with moments) was off by a factor of 1.32 on average, where our limit for passing is 1.35, against the measured residual resistivities of 21 crystals with 2 to 26% of vacancies or solutes. It gave 0.6 to 1.3 times the measured value, but 3.5 times for one nitride whose perfect crystal is unstable. It put in the right order all ten pairs that differ only in amount, and whose measured values differ by over 20%. None had interstitials or exchanged atoms, and none was of NiAl, TiN, Ru, Mo, Rh or Ir.", "doubts": ["Its moments began parallel, and its electrons' spins never flip. Unaligned moments or spin–orbit coupling could raise the value. r²SCAN tends to overestimate metals' moments."], "results": {"PBEsol": {"the residual resistivity, in µΩ·cm": 66.3, "the same from each cell alone, µΩ·cm": [67.4, 65.7, 65.7], "the same from η of 0.2 to 0.6 eV, µΩ·cm": 70.1, "the same for each spin alone, along the starting moments and against them, as a mean over the cells with spin, µΩ·cm": [170, 110], "the same for the perfect crystal, which should give zero, µΩ·cm": 0.3, "the perfect crystal's for each spin alone, µΩ·cm": [0.3, 3.0], "states at the Fermi level, per eV and atom": 0.88, "the perfect crystal's states there": 0.84, "mean and largest size of an atom's moment, μB": [1.52, 1.74], "each cell's net moment and the sum of its atoms' moments' sizes, μB": [[309.0, 309.0], [310.9, 310.9], [310.3, 310.3]]}, "r²SCAN": {"the residual resistivity, in µΩ·cm": 54.9, "the same from each cell alone, µΩ·cm": [55.6, 56.2, 52.8], "the same from η of 0.2 to 0.6 eV, µΩ·cm": 57.7, "the same for each spin alone, along the starting moments and against them, as a mean over the cells with spin, µΩ·cm": [92, 140], "the same for the perfect crystal, which should give zero, µΩ·cm": 0.0, "the perfect crystal's for each spin alone, µΩ·cm": [0.0, 4.3], "states at the Fermi level, per eV and atom": 0.74, "the perfect crystal's states there": 0.76, "mean and largest size of an atom's moment, μB": [1.73, 1.98], "each cell's net moment and the sum of its atoms' moments' sizes, μB": [[353.0, 353.0], [353.7, 353.7], [354.0, 354.0]]}, "LDA": {"the residual resistivity, in µΩ·cm": 67.2, "the same from each cell alone, µΩ·cm": [67.3, 67.2, 67.0], "the same from η of 0.2 to 0.6 eV, µΩ·cm": 70.7, "the same for each spin alone, along the starting moments and against them, as a mean over the cells with spin, µΩ·cm": [180, 110], "the same for the perfect crystal, which should give zero, µΩ·cm": 0.6, "the perfect crystal's for each spin alone, µΩ·cm": [0.8, 2.5], "states at the Fermi level, per eV and atom": 0.98, "the perfect crystal's states there": 0.88, "mean and largest size of an atom's moment, μB": [1.44, 1.68], "each cell's net moment and the sum of its atoms' moments' sizes, μB": [[293.8, 293.8], [294.4, 294.4], [294.0, 294.0]]}}, "the methods' range, as % of their mean": 20, "the resistivity over the number of defects for each 100 of all the sites, µΩ·cm": {"PBEsol": 11, "r²SCAN": 8.8, "LDA": 11}, "each element's rough share of the states at the Fermi level within the atoms' spheres, in PBEsol, %": {"Co": 98, "O": 2}, "the relaxed cells, in PBEsol": {"density, g/cm³": 9.14, "the perfect crystal's density, g/cm³": 9.47, "swelling over the perfect crystal with as many sites, % by volume (unsure by 0.5 points or more)": 5.3, "a guest's mean number of host atoms within 1.25 times its distance from the second nearest": {"Co": 6.0}, "the largest principal strain of any cell against the perfect crystal, at equal volumes, % (unsure by up to 2 points)": 0.6, "rms move of the atoms from their sites, Å": 0.12, "shortest and typical distance from an atom of the first element to the nearest of the second, Å": {"O–O": [2.41, 3.12], "O–Co": [1.86, 1.88], "Co–Co": [2.24, 2.37]}}, "the first cell": {"vectors, Å": [[11.262, 2.164, 4.011], [5.006, 0.006, -12.037], [-2.505, 13.007, -0.007]], "atoms, Å": [["O", 14.97, 8.67, -8.03], ["O", 9.97, 8.67, -4.03], ["O", 7.53, 8.66, -8.11], ["O", 12.56, 8.68, -8.04], ["O", 2.54, 4.31, -7.98], ["O", 8.76, 6.57, -8.04], ["O", 3.76, 2.13, -0.02], ["O", 1.25, 10.87, -0.04], ["O", 8.76, 2.13, -5.99], ["O", 3.76, 6.48, -6.01], ["O", 3.78, 6.5, 0.02], ["O", 10.0, 13.05, -6.03], ["Co", 4.99, 1.42, -11.05], ["Co", 6.23, 0.71, -9.02], ["Co", 1.24, 3.59, -3.02], ["Co", 2.39, 2.92, -1.07], ["Co", 6.22, 3.58, -11.04], ["Co", 7.51, 2.87, -9.02], ["Co", 5.09, 5.72, -11.0], ["Co", 6.26, 4.97, -9.04], ["Co", 3.76, 8.1, -11.0], ["Co", 4.94, 7.23, -9.05], ["Co", 3.87, 3.44, -6.96], ["Co", 5.01, 2.85, -5.0], ["Co", 3.76, 3.56, -3.01], ["Co", 5.15, 2.92, -1.05], ["Co", 3.8, 3.66, 1.08], ["Co", 10.07, 2.88, -9.04], ["Co", 2.27, 5.94, -7.02], ["Co", 3.74, 4.91, -4.94], ["Co", 2.49, 5.77, -3.02], ["Co", 3.78, 4.95, -1.1], ["Co", 2.41, 5.64, 0.98], ["Co", 8.8, 4.96, -9.07], ["Co", 1.24, 7.96, -3.04], ["Co", 2.42, 7.27, -1.07], ["Co", 6.23, 7.99, -11.07], ["Co", 7.28, 7.1, -9.23], ["Co", -0.01, 10.14, -3.05], ["Co", 1.25, 9.32, -1.1], ["Co", 4.88, 10.14, -11.01], ["Co", 6.12, 9.48, -9.09], ["Co", 3.71, 12.31, -11.04], ["Co", 4.98, 11.6, -9.02], ["Co", 6.24, 3.59, -7.02], ["Co", 7.4, 2.92, -4.94], ["Co", 6.26, 3.6, -2.99], ["Co", 7.55, 2.89, -1.0], ["Co", 6.34, 3.61, 1.0], ["Co", 12.54, 2.9, -9.06], ["Co", 5.16, 5.74, -7.04], ["Co", 6.26, 5.02, -4.97], ["Co", 5.03, 5.77, -3.0], ["Co", 6.32, 5.04, -1.02], ["Co", 5.19, 5.72, 1.03], ["Co", 11.33, 5.01, -9.05], ["Co", 3.72, 8.08, -7.08], ["Co", 5.08, 7.29, -4.92], ["Co", 3.74, 7.96, -3.01], ["Co", 5.14, 7.29, -1.06], ["Co", 3.81, 8.11, 1.01], ["Co", 10.14, 7.27, -9.13], ["Co", 2.47, 10.15, -7.01], ["Co", 3.72, 9.44, -5.0], ["Co", 2.5, 10.12, -3.04], ["Co", 3.81, 9.43, -1.06], ["Co", 2.63, 10.12, 1.01], ["Co", 8.87, 9.54, -9.09], ["Co", 1.25, 12.3, -7.01], ["Co", 2.48, 11.56, -5.02], ["Co", 1.25, 12.27, -3.06], ["Co", 2.64, 11.63, -1.09], ["Co", 1.25, 12.38, 1.08], ["Co", 7.5, 11.63, -9.05], ["Co", 2.49, 1.42, -3.03], ["Co", 3.77, 0.62, -1.13], ["Co", 7.39, 1.39, -10.98], ["Co", 6.26, 13.75, -9.03], ["Co", 8.79, 3.67, -7.08], ["Co", 10.11, 2.93, -4.93], ["Co", 8.75, 3.59, -2.98], ["Co", 10.03, 2.89, -0.99], ["Co", 8.8, 3.61, 0.99], ["Co", 10.02, 2.88, 2.99], ["Co", 7.47, 5.69, -6.95], ["Co", 8.74, 5.04, -4.97], ["Co", 7.49, 5.75, -2.99], ["Co", 8.77, 5.04, -1.0], ["Co", 7.57, 5.76, 0.99], ["Co", 8.78, 5.01, 3.0], ["Co", 6.16, 7.96, -6.97], ["Co", 7.45, 7.19, -4.99], ["Co", 6.25, 7.97, -3.0], ["Co", 7.52, 7.21, -0.99], ["Co", 6.34, 8.0, 0.98], ["Co", 7.52, 7.08, 2.94], ["Co", 4.95, 10.16, -7.01], ["Co", 6.21, 9.42, -5.0], ["Co", 4.99, 10.13, -3.02], ["Co", 6.27, 9.41, -1.02], ["Co", 5.06, 10.16, 0.95], ["Co", 11.21, 9.5, -9.11], ["Co", 3.72, 12.27, -7.01], ["Co", 4.98, 11.55, -5.02], ["Co", 3.77, 12.28, -3.04], ["Co", 5.04, 11.57, -1.02], ["Co", 3.82, 12.3, 0.99], ["Co", 10.03, 11.62, -9.06], ["Co", 5.0, 1.39, -7.0], ["Co", 3.7, 13.69, -5.0], ["Co", 5.02, 1.42, -3.02], ["Co", 3.82, 13.71, -1.03], ["Co", 5.15, 1.39, 1.05], ["Co", 8.8, 13.74, -9.06], ["Co", 11.31, 3.6, -7.04], ["Co", 12.53, 2.9, -4.99], ["Co", 11.26, 3.58, -2.97], ["Co", 12.5, 2.88, -0.99], ["Co", 11.27, 3.6, 1.0], ["Co", 1.2, 0.71, -1.03], ["Co", 10.12, 5.71, -6.97], ["Co", 11.26, 4.99, -5.0], ["Co", 9.99, 5.7, -2.96], ["Co", 11.25, 5.02, -0.98], ["Co", 10.03, 5.75, 0.99], ["Co", -0.01, 2.86, -1.01], ["Co", 8.88, 8.08, -6.81], ["Co", 10.0, 7.04, -4.99], ["Co", 8.64, 7.88, -2.94], ["Co", 10.0, 7.19, -0.98], ["Co", 8.79, 7.95, 0.97], ["Co", 10.05, 7.09, 2.94], ["Co", 7.45, 10.22, -6.98], ["Co", 8.61, 9.53, -5.0], ["Co", 7.44, 10.16, -2.97], ["Co", 8.74, 9.4, -1.01], ["Co", 7.5, 10.17, 0.92], ["Co", 8.75, 9.61, 2.77], ["Co", 6.22, 12.28, -7.04], ["Co", 7.44, 11.58, -4.99], ["Co", 6.24, 12.27, -2.98], ["Co", 7.52, 11.59, -1.01], ["Co", 6.28, 12.32, 0.97], ["Co", 7.51, 11.65, 2.94], ["Co", 7.39, 1.37, -7.07], ["Co", 6.21, 13.6, -4.92], ["Co", 7.49, 1.43, -2.99], ["Co", 6.27, 13.73, -1.01], ["Co", 7.56, 1.45, 0.98], ["Co", 6.28, 13.77, 2.96], ["Co", 13.78, 3.59, -7.04], ["Co", 3.78, 0.72, -9.02], ["Co", 13.75, 3.54, -2.98], ["Co", 3.74, 0.72, -5.01], ["Co", 12.53, 5.7, -7.01], ["Co", 13.78, 4.91, -5.06], ["Co", 12.41, 5.69, -2.92], ["Co", 2.49, 2.85, -4.99], ["Co", 11.23, 7.91, -6.95], ["Co", 12.38, 7.2, -5.02], ["Co", 11.24, 7.88, -2.89], ["Co", 1.21, 5.02, -4.96], ["Co", 11.27, 7.95, 0.97], ["Co", 1.24, 5.02, -1.07], ["Co", 10.02, 10.17, -7.01], ["Co", 11.35, 9.49, -5.05], ["Co", 9.98, 10.24, -2.93], ["Co", 11.24, 9.4, -1.0], ["Co", 10.04, 10.15, 0.92], ["Co", 0.05, 7.27, -1.09], ["Co", 8.65, 12.24, -7.09], ["Co", 9.99, 11.53, -4.93], ["Co", 8.72, 12.3, -2.98], ["Co", 10.0, 11.6, -1.01], ["Co", 8.77, 12.31, 0.96], ["Co", -1.28, 9.45, -1.07], ["Co", 10.09, 1.41, -7.12], ["Co", 8.67, 13.77, -4.9], ["Co", 7.48, 14.45, -2.97], ["Co", 8.76, 13.74, -1.01], ["Co", 7.53, 14.46, 0.98], ["Co", 8.74, 13.75, 2.97], ["Co", 15.05, 5.7, -7.01], ["Co", 5.05, 2.83, -9.04], ["Co", 13.77, 7.72, -6.83], ["Co", 3.9, 5.06, -9.02], ["Co", 12.51, 10.28, -7.0], ["Co", 2.48, 7.3, -9.04], ["Co", 12.47, 10.22, -3.0], ["Co", 2.39, 7.31, -4.96], ["Co", 11.36, 12.3, -7.11], ["Co", 12.53, 11.61, -5.0], ["Co", 11.24, 12.33, -2.99], ["Co", 1.22, 9.43, -5.02], ["Co", 10.04, 14.58, -7.12], ["Co", 11.37, 13.81, -4.96], ["Co", 9.99, 14.45, -2.99], ["Co", -0.02, 11.59, -5.03], ["Co", 9.99, 14.46, 0.97], ["Co", -0.12, 11.64, -1.1], ["Co", 13.75, 12.33, -7.05], ["Co", 3.71, 9.45, -9.02], ["Co", 12.55, 14.49, -7.05], ["Co", 2.51, 11.58, -9.03]]}, "run_times": ["relaxations with the learned potential PET-MAD, and not DFT, 5 runs (57 to 204 atoms): 23 to 77 s each on 4 vCPUs (AMD EPYC, Intel Xeon).", "PBEsol test for moments, in VASP, 4 runs (192 to 204 atoms): 2,437 to 4,347 s each on 32 vCPUs (AMD EPYC, Intel Xeon).", "PBEsol relaxation, in VASP, 8 runs (192 to 204 atoms): 1,416 to 10,970 s each on 32 vCPUs (AMD EPYC, Intel Xeon).", "r²SCAN single point with optical matrix elements, in VASP, 6 runs (192 to 204 atoms): 5,878 to 14,553 s each on 32 vCPUs (AMD EPYC, Intel Xeon).", "PBEsol single point with optical matrix elements, in VASP, 6 runs (192 to 204 atoms): 4,151 to 11,141 s each on 32 vCPUs (AMD EPYC).", "LDA single point with optical matrix elements, in VASP, 6 runs (192 to 204 atoms): 5,958 to 13,384 s each on 32 vCPUs (AMD EPYC, Intel Xeon)."]}